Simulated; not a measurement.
{"formula": "Na2Sm2Ti3O10", "space_group": "I4/mmm", "property": "refractive index and optical absorption", "method": {"name": "r²SCAN by independent particles, moved to HSE06's gap, without excitons, local fields, phonons or spin–orbit coupling", "program": "our DFT code"}, "notes": ["The 4f electrons of Sm are held in the core, so every transition from or to them is missing, and the real crystal can absorb light below these onsets.", "The onsets share the error of HSE06's gap. In our tests on 25 oxides of early transition metals to which it gave 2 to 4 eV, HSE06 missed the measured gap, mostly an edge of absorption, by 0.4 eV on average, and was usually too wide.", "The remaining notes are on the crystal's structure and ground state.", "Sm is calculated as trivalent, with its 4f electrons held in the core, so their moment and levels are left out. Its PAW file is pslibrary's, regenerated with an added f projector that was set by agreement with VASP.", "Sm's empty 4f level may really lie below the conduction band, and narrow the gap.", "The gap in r²SCAN is usually too narrow, unless a real 4f level lies inside it."], "caution": "Some of these results are doubtful; see the notes after them.", "values": {"refractive_index_at_long_wavelengths": 2.09, "electronic_permittivity": 4.35, "refractive_index_at_589_nm": 2.14, "refractive_index_at_589_nm_by_polarisation": {"across c": 2.13, "along c": 2.17}, "birefringence_at_long_wavelengths": 0.039, "birefringence_at_589_nm": 0.036, "abbe_number": 28, "onset_of_direct_absorption_at_1_per_μm_eV": 4.61, "onset_above_band_gap_eV": 0.96, "onset_of_direct_absorption_at_10_per_μm_eV": 5.07, "direct_absorption_at_589_nm_per_μm": 0, "efficiency_of_an_ideal_solar_cell_0.5_μm_thick_by_direct_absorption_percent": 0.0}, "structure": {"cell": {"a": 3.802, "c": 28.394}, "sites": [["Na", "4e", 0, 0, 0.288], ["Sm", "4e", 0, 0, 0.4247], ["Ti", "2a", 0, 0, 0], ["Ti", "4e", 0, 0, 0.1464], ["O", "4c", 0, 0.5, 0], ["O", "4e", 0, 0, 0.0674], ["O", "4e", 0, 0, 0.2079], ["O", "8g", 0, 0.5, 0.131]], "relaxed_in": "r²SCAN", "starting_structure": "a calculated one from the Materials Project"}, "ground_state": {"method": "r²SCAN", "program": "our DFT code", "energy_above_hull_meV_per_atom": 46, "magnetic_order_without_4f_moments": "none"}, "notes_on_the_results": {"notes": ["Every transition is moved up by 1.16 eV, which makes the least direct gap 4.01 eV, as in HSE06. The band gap in HSE06 is 3.64 eV, and without phonons nothing is absorbed between the two.", "The transition across r²SCAN's least direct gap, at Γ, is forbidden or nearly so: its Kane energy 2|p|²/m is under 0.01 eV. The first transition at that point whose mean Kane energy is 1 eV or more lies 0.71 eV higher.", "Direct absorption that is under 1 per μm, but can still matter in a thick piece, begins at the least direct gap of 4.01 eV.", "Some polarisation reaches 1 per μm at 4.26 eV, but from 4.41 to 4.58 eV none does, and only at 5.16 eV do they all. By axis, it is first reached at 4.26 eV across c and 5.16 eV along c. In between, the strongest absorption falls back to 0.81 per μm, at 4.54 eV.", "Up to 11 eV, the mean ε₂, smoothed, has peaks of 6.0 at 6.9 eV, 6.7 at 7.9 eV and 5.8 at 9.0 eV.", "A weaker band lies below the main absorption, and the onset at 1 per μm may be either's."], "on_the_method": {"known_error": "We have no test with 4f electrons held in the core, and in our tests on 54 other crystals with direct gaps over 1.2 eV, it missed the refractive index measured below the gap by 3% on average."}}, "run_times": {"this_property": ["Our DFT code, HSE06 single point with band energies (17 atoms, 49 k-points, bands at 5 k-points): 98 s on 16 vCPUs (AMD EPYC).", "Our DFT code, r²SCAN single point with independent-particle optics, 2 runs (17 atoms, 81 k-points): 14 s (1 k-point for the optics, 51 empty bands) and 2.3 min (72 empty bands) on 4 vCPUs (AMD EPYC).", "Together these used 36 vCPU-minutes."]}}